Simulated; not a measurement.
{"formula": "C12H2AgCl2N4", "space_group": "P2/c", "property": "orbital make-up of the electronic states", "method": {"name": "r²SCAN+rVV10, with Löwdin's projections of the states", "program": "our DFT code", "known_error": "In our tests on 61 crystals, our DFT code and VASP agreed within 0.05 eV on a centre and 1 point on a share nine times in ten, but another choice of orbitals often changes a share by 10 to 60% of itself, and typically moves a centre by 0.1 eV, or by 0.3 for an early metal's d and 0.7 for a metal's p."}, "notes": ["Our DFT code projects the states on free atoms' orbitals, made orthogonal by Löwdin's method, and our own script averages over energy, so counts and shares are approximate.", "A shell's centre is the mean energy of the middle 80% of its filled states, over all its element's atoms, and its marks are the means around their 10% and 90% points. Its count includes its share of the bonds, so a formally empty shell has one too.", "Energies are from the Fermi level, and states are counted down to −12 eV. A shell may have gaps between its marks, so its centre is a mean and needn't be a level. Weight in a distant band can pull a mark far out, and the centre too.", "Densities of states are of both spins, and are converged to about 5%, except beside narrow peaks and in dips. Those at the Fermi level are averaged over about 0.1 eV, so beside a steep edge they take in its tail.", "The rest of the states lies in shells that aren't named, such as most elements' outer s, or in no orbital, as between the atoms. Most metals' empty p shells aren't projected on, so their neighbours' counts and shares take in part of that weight."], "caution": "Some of these results are doubtful; see the notes after them.", "structure": {"cell": {"a": 6.724, "b": 3.473, "c": 22.503, "beta": 90.69}, "sites": [["Ag", "2e", 0, 0.1103, 0.25], ["C", "4g", 0.2968, 0.3122, 0.651], ["C", "4g", 0.332, 0.3614, 0.5272], ["C", "4g", 0.3376, 0.3768, 0.4665], ["C", "4g", 0.3821, 0.4492, 0.3299], ["C", "4g", 0.4747, 0.4517, 0.6268], ["C", "4g", 0.4932, 0.4815, 0.564], ["N", "4g", 0.1491, 0.2035, 0.6714], ["N", "4g", 0.2752, 0.3792, 0.2905], ["H", "4g", 0.1986, 0.2526, 0.5478], ["Cl", "4g", 0.1313, 0.2191, 0.4273]], "relaxed_in": "r²SCAN+rVV10", "starting_structure": "a measured one from the Crystallography Open Database"}, "values": {"filled_shells": {"Ag 4d": {"electrons_per_atom": 9.8, "centre_eV": -2.22, "lower_mark_eV": -5.0, "upper_mark_eV": -1.3}, "C 2p": {"electrons_per_atom": 2.5, "centre_eV": -6.09, "lower_mark_eV": -10.4, "upper_mark_eV": -2.2}, "N 2p": {"electrons_per_atom": 3.6, "centre_eV": -4.88, "lower_mark_eV": -6.5, "upper_mark_eV": -2.2}, "H 1s": {"electrons_per_atom": 0.6, "centre_eV": -6.83, "lower_mark_eV": -9.6, "upper_mark_eV": -4.9}, "Cl 3p": {"electrons_per_atom": 5.0, "centre_eV": -4.4, "lower_mark_eV": -7.8, "upper_mark_eV": -2.5}}, "states_at_the_fermi_level_per_eV_per_atom": 0.092, "mean_states_per_eV_per_atom_in_ranges_from_the_fermi_level": {"−1.5 to 0 eV": 0.14, "−0.3 to 0 eV": 0.12, "0 to 0.3 eV": 0.1, "0 to 1.5 eV": 0.032}, "shares_at_the_fermi_level_percent": {"C 2p": 60, "N 2p": 30, "Ag 4d": 5, "Cl 3p": 2, "the rest": 2}, "states_at_the_fermi_level_per_eV_per_atom_of_its_element": {"Ag 4d": 0.1, "C 2p": 0.096, "N 2p": 0.15, "H 1s": 0.0, "Cl 3p": 0.023}}, "ground_state": {"method": "r²SCAN+rVV10", "program": "our DFT code", "energy_above_hull_meV_per_atom": 454, "magnetic_order": "none"}, "notes_on_the_results": {"notes": ["What a shell has below the lowest energy that is counted, as in the 2s bands of N, O and F, is left out, so its count can be short. That limit may run through a band here, so the marks and centres of C 2p may depend on it.", "Within 1.5 eV of the Fermi level the density of states, per eV and atom and averaged over about 0.1 eV, is highest (0.31) at −1.25 eV. It stays above half of that from −2.63 to −0.88 eV, which reaches beyond those 1.5 eV. Within 1.5 eV of the Fermi level it is lowest (0.000) at +1.40 eV.", "The remaining notes are on the crystal's structure and ground state.", "The ground state's Fermi level lies about 0.4 eV above a gap of about 0.3 eV, with 2 electrons between them for every 42 atoms, and about 0.4 eV below a gap of about 1.9 eV, with 2 holes between them for every 42 atoms. A functional without exact exchange, or a high symmetry, can spread out a carrier that the real crystal traps."]}, "run_times": {"this_property": ["Our DFT code, r²SCAN+rVV10 single point with density of states (42 atoms, 180 k-points, 570-point k-mesh for the density of states): 2.1 min on 16 vCPUs (AMD EPYC)."]}}